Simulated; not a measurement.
{"formula": "Rb2LaNb2O7Cl", "space_group": "P4/mmm", "property": "Seebeck coefficient against doping and temperature", "of": {"carriers": "electrons"}, "method": {"name": "Boltzmann equation at a constant relaxation time, on r²SCAN's bands with spin–orbit coupling", "program": "The DFT code and BoltzTraP2 26.3.1", "known_error": "In our only tests with gaps over 1 eV in r²SCAN, on three oxides and TiCoSb, whose gaps reach 2.2 eV, it fell short of all 14 measured coefficients, typically by a third. Our checks add no k-points between the lines that a note describes, so a value can occasionally be off by several times what they show, above all where many bands cross near an edge, as in a supercell."}, "notes": ["Each mass is that of one parabolic band with as many electrons and the same conductivity or Seebeck coefficient.", "While one sign of carrier conducts, the coefficient depends on how the relaxation time changes with energy, and not on its length. The second set of values has scattering in proportion to the density of states, which in doped crystals missed measurements by more, nearly always falling short, and sometimes had the wrong sign.", "The highest power factor is sought among the dopings of 10¹⁷ to 10²¹ per cm³ that give the coefficient the carriers' own sign, and leave the Fermi level within 0.5 eV of the gap.", "Doping only moves the Fermi level in the static crystal's bands, which is crude at 10²¹ per cm³. Phonon drag and polarons are left out, and whether the crystal can be so doped or so heated isn't calculated.", "The remaining notes are on the crystal's structure and ground state.", "The gap in r²SCAN is typically 20 to 30% too narrow, by our tests."], "caution": "Some of these results are doubtful; see the notes after them.", "values": {"net_doping_per_cm3": [1e+18, 1e+19, 1e+20, 1e+21], "seebeck_coefficient_microvolt_per_K": {"300 K": [-494, -298, -119, -16], "600 K": [-569, -372, -178, -32], "900 K": [-608, -410, -214, -48]}, "seebeck_coefficient_with_scattering_by_density_of_states_microvolt_per_K": {"300 K": [-456, -260, -100, -11], "600 K": [-544, -347, -162, -23], "900 K": [-590, -392, -199, -36]}, "seebeck_coefficient_by_axis_microvolt_per_K": {"a": {"300 K": [-494, -298, -119, -16], "600 K": [-569, -372, -178, -32], "900 K": [-608, -410, -214, -48]}, "c": {"300 K": [null, null, null, null], "600 K": [null, null, null, null], "900 K": [null, null, null, null]}}, "conductivity_over_relaxation_time_1e18_per_ohm_m_s": {"300 K": [0.049, 0.49, 4.7, 38], "600 K": [0.047, 0.47, 4.6, 37], "900 K": [0.045, 0.45, 4.4, 37]}, "conductivity_over_relaxation_time_by_axis_1e18_per_ohm_m_s": {"a": {"300 K": [0.073, 0.73, 7.1, 57], "600 K": [0.07, 0.7, 6.8, 56], "900 K": [0.067, 0.67, 6.6, 55]}, "c": {"300 K": [null, null, null, null], "600 K": [null, null, null, null], "900 K": [null, null, null, null]}}, "fermi_level_above_the_conduction_band_bottom_eV": {"300 K": [-0.09, -0.03, 0.06, 0.43], "600 K": [-0.23, -0.1, 0.04, 0.43], "900 K": [-0.38, -0.2, 0.0, 0.43]}, "conductivity_mass_in_electron_masses": {"300 K": [0.58, 0.58, 0.6, 0.75], "600 K": [0.6, 0.6, 0.62, 0.75], "900 K": [0.63, 0.63, 0.64, 0.76]}, "seebeck_mass_in_electron_masses": {"300 K": [1.0, 1.0, 0.96, 0.52], "600 K": [0.9, 0.9, 0.85, 0.53], "900 K": [0.81, 0.81, 0.78, 0.53]}, "highest_power_factor_over_relaxation_time_1e10_W_per_m_K2_s": {"300 K": 7.0, "600 K": 15, "900 K": 21}, "doping_at_that_power_factor_per_cm3": {"300 K": 7e+19, "600 K": 1e+20, "900 K": 2e+20}, "seebeck_coefficient_at_that_power_factor_microvolt_per_K": {"300 K": -149, "600 K": -166, "900 K": -170}, "gap_of_these_bands_eV": 2.06}, "structure": {"cell": {"a": 3.886, "c": 15.077}, "sites": [["Rb", "2g", 0, 0, 0.3669], ["La", "1a", 0, 0, 0], ["Nb", "2h", 0.5, 0.5, 0.1518], ["O", "1c", 0.5, 0.5, 0], ["O", "2h", 0.5, 0.5, 0.2694], ["O", "4i", 0, 0.5, 0.1233], ["Cl", "1d", 0.5, 0.5, 0.5]], "relaxed_in": "r²SCAN", "starting_structure": "a measured one from the Crystallography Open Database"}, "ground_state": {"method": "r²SCAN", "program": "dft", "energy_above_hull_meV_per_atom": 19, "magnetic_order": "none"}, "notes_on_the_results": {"notes": ["The bands have a gap of 2.06 eV, against a gap of 2.07 eV without spin–orbit coupling. r²SCAN puts empty f bands too low and filled ones too high, so these results would be unreliable if the narrow f bands of La lay near a band edge, which this calculation doesn't tell.", "The sums count the calculated bands' states within 1.2 eV of the band edges, with BoltzTraP2's limit on the Fermi function's argument (fd._FD_XMAX) set to 60. For the second set, our script finds the mean squared velocity at each energy in bins of 0.005 meV, on up to eight randomly shifted k-meshes.", "BoltzTraP2 interpolated the bands from 621 k-points that symmetry leaves distinct, and misses further points near the edges by about 1 meV. The crystal's lattice planes lie up to 15.1 Å apart, so each k-point near a band edge was put on a line of 16 across the zone, at right angles to those planes. As a check, the sums were repeated with lines of half as many, and with a Fourier series that is smoother from one line to the next, each time with other random shifts. That changes the given tables of Seebeck coefficients and conductivities by 1% or less, with a coefficient's size taken as at least 86 μV/K and at most 500. Any that it changes by over 5%, or doesn't give, is null, as is an axis's coefficient wherever its conductivity is. So is any mass or power factor that rests on one, or itself changes by over 10%, or whose best doping isn't settled.", "The values without an axis are for grains of all orientations side by side. It can conduct under 5% as well along c as it does at best, so the coefficient there is of little use."]}, "run_times": {"this_property": ["r²SCAN+SOC single point with band energies, 3 runs (13 atoms, 36 k-points): from 11 s (bands at 30 k-points) to 31 s (bands at 124 k-points) on 16 vCPUs (AMD EPYC), summing to 55 s.", "r²SCAN+SOC single point with band energies, 2 runs (13 atoms, 36 k-points, bands at 234 k-points): 47 to 50 s each on 16 vCPUs (Intel Xeon).", "BoltzTraP2, band interpolation and Boltzmann transport, 3 runs (13 atoms, 10 bands): from 9 s (340 irreducible k-points) to 22 s (621 irreducible k-points) on 4 vCPUs (AMD EPYC), summing to 51 s.", "Together these used 44 vCPU-minutes."]}}